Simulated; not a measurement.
{"formula": "ZrRu4Sn3", "space_group": "I4/mmm", "property": "Mössbauer parameters", "of": {"nucleus": "119Sn"}, "method": {"name": "r²SCAN", "program": "dft", "known_error": "In our tests its isomer shifts missed 27 measured ones by 0.12 mm/s on average, and its splittings were typically a quarter off, and too large for tin(II)."}, "notes": ["The parameters are for atoms at rest. Velocities are for the γ ray of 23.87 keV. The splitting has the sign of eQVzz, for the excited level's tabulated quadrupole moment Q of −132 mb (Stone, IAEA, INDC(NDS)-0833, 2021). A site's number counts its element's sites in the structure's order.", "The isomer shift is against CaSnO₃ or SnO₂, from the density at the nucleus by a straight line that is fitted to the measured shifts of 27 sites. How well it ranks similar crystals hasn't been tested.", "Spin–orbit coupling is left out, which can move the gradients at and beside Sn. In our tests it moved some heavy elements' by next to nothing, and Bi's in Bi₂Se₃ by over half."], "structure": {"cell": {"a": 4.538, "c": 12.838}, "sites": [["Zr", "2a", 0, 0, 0], ["Ru", "8g", 0, 0.5, 0.1272], ["Sn", "2b", 0, 0, 0.5], ["Sn", "4e", 0, 0, 0.2483]], "relaxed_in": "r²SCAN", "starting_structure": "a calculated one from the Alexandria database"}, "values": {"sites": {"Sn1": {"isomer_shift_mm_per_s": 1.28, "quadrupole_splitting_mm_per_s": -0.83, "Vzz_1e21_V_per_m2": 9.96, "asymmetry": 0, "Vzz_axis": "along c"}, "Sn2": {"isomer_shift_mm_per_s": 1.27, "quadrupole_splitting_mm_per_s": 0.45, "Vzz_1e21_V_per_m2": -5.43, "asymmetry": 0, "Vzz_axis": "along c"}}, "mean_isomer_shift_mm_per_s": 1.27}, "ground_state": {"method": "r²SCAN", "program": "dft", "energy_above_hull_meV_per_atom": 34, "magnetic_order": "none"}, "notes_on_the_results": {"notes": ["By Löwdin's projections, Sn1's valence shell holds 1.23 s and 2.73 p electrons, of which the p orbital along the axis of Vzz holds 0.81 electrons, and the two across it 0.96 each on average; Sn2's valence shell holds 1.20 s and 2.64 p electrons, of which the p orbital along the axis of Vzz holds 0.93 electrons, and the two across it 0.85 each on average. These counts move charge from anions to cations, so they compare only between sites with like neighbours, and to about 0.03 electron. In our tests an imbalance of under 0.2 electron followed the gradient poorly. In a few test crystals an s electron was worth about +3.6 mm/s of shift, and a p electron −0.4."]}, "run_times": {"this_property": ["r²SCAN single point with electric field gradients (8 atoms, 3,087 k-points): 12 s on 16 vCPUs (AMD EPYC).", "r²SCAN single point with electric field gradients (8 atoms, 1,600 k-points): 22 s on 4 vCPUs (AMD EPYC).", "r²SCAN single point (8 atoms, 800 k-points): 21 s on 4 vCPUs (AMD EPYC).", "Together these used 6.1 vCPU-minutes."]}}